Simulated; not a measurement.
{"formula": "CsSnI3", "space_group": "P4/mbm", "property": "effective masses", "method": {"name": "r²SCAN+rVV10 without spin–orbit coupling or phonons, as the bare bands' conductivity masses, averaged over each edge's carriers at 300 K", "program": "The DFT code and BoltzTraP2 26.3.1", "known_error": "In our tests against HSE06 with spin–orbit coupling, r²SCAN's mean masses were 8% off for the electrons of 12 semiconductors and 13% off for the holes of nine, which were mostly too light."}, "notes": ["A carrier's mass is the harmonic mean over directions.", "The distance to the next band is the least at one k-point, among the states within 0.1 eV of the edge.", "Spin–orbit coupling on its heavy atoms can change the masses markedly.", "The remaining notes are on the crystal's structure and ground state.", "A real form can lie above another if it is made at high pressure or temperature. DFT can also misrank two forms, as r²SCAN puts rutile above anatase, and hcp Co above bcc.", "The ground state's two gaps alone don't show whether spin–orbit coupling has inverted the bands.", "With spin–orbit coupling a gap in r²SCAN+rVV10 is usually too narrow, unless the bands are inverted, so it needn't be nearer the real one than the gap without."], "caution": "The crystal's structure or ground state is in some doubt; see the notes after the results.", "values": {"electron_mass_mₑ": 0.13, "electron_masses_by_direction_mₑ": {"in the ab plane": 0.95, "along c": 0.049}, "electron_density_of_states_mass_mₑ": 0.33, "effective_density_of_conduction_states_at_300_K_per_cm3": 4.7e+18, "conduction_bottom_at": "Z", "distance_to_the_next_conduction_band_eV": 0.19, "hole_mass_mₑ": 0.079, "hole_masses_by_direction_mₑ": {"in the ab plane": 0.096, "along c": 0.059}, "hole_density_of_states_mass_mₑ": 0.074, "effective_density_of_valence_states_at_300_K_per_cm3": 5e+17, "valence_top_at": "Z", "distance_to_the_next_valence_band_eV": 1.4}, "structure": {"cell": {"a": 8.567, "c": 6.254}, "sites": [["Cs", "2c", 0, 0.5, 0.5], ["Sn", "2a", 0, 0, 0], ["I", "2b", 0, 0, 0.5], ["I", "4g", 0.1946, 0.6946, 0]], "relaxed_in": "r²SCAN+rVV10", "starting_structure": "a measured one from the Crystallography Open Database"}, "ground_state": {"method": "r²SCAN+rVV10", "program": "dft", "energy_above_hull_meV_per_atom": 20, "magnetic_order": "none"}, "notes_on_the_results": {"notes": ["The remaining notes are on the crystal's structure and ground state.", "The crystal lies 20 meV per atom above another structure of this formula, a measured one (COD 4117956) in space group Pnma.", "In r²SCAN+rVV10, a gap as narrow as this crystal's is often half the real one, or less."]}, "run_times": {"this_property": ["r²SCAN+rVV10 single point with band energies (10 atoms, 54 k-points, bands at 24 k-points): 19 s on 4 vCPUs (AMD EPYC).", "r²SCAN+rVV10 single point with band energies, 5 runs (10 atoms, 54 k-points): from 15 s (bands at 131 k-points) to 28 s (bands at 320 k-points) on 16 vCPUs (AMD EPYC), summing to 1.8 min.", "BoltzTraP2, band interpolation and Boltzmann transport (10 atoms, 4 bands, 602 irreducible k-points): 14 s on 4 vCPUs (AMD EPYC).", "Together these used 30 vCPU-minutes."]}}